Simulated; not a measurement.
{"formula": "HfNiSi", "space_group": "Pnma", "property": "barrier to an atom's migration", "of": {"atom": "Hf", "mechanism": "interstitial", "path": "the easiest"}, "method": {"name": "a search for hops in the learned potential PET-MAD, which gave no path to be calculated in r²SCAN", "program": "UPET 0.3.1 and ASE 3.30", "known_error": "For self-interstitials in our tests, plain r²SCAN was within 0.06 eV of the measured barrier in four pure metals, and 0.8 eV above it in platinum."}, "notes": ["The search ran in the learned potential PET-MAD, in a supercell of 48 atoms that repeats every 9.6 Å, with the crystal's lattice held. The interstitial and its saddles were then relaxed again in a cell of 288 atoms (16.5 Å), whose energies are given.", "Within one search, any second potential only recalculates the energies, with no atom moved, and its figures aren't given here.", "The values leave out spin–orbit coupling."], "caution": "The crystal's structure or ground state is in some doubt; see the notes after the results.", "structure": {"cell": {"a": 6.393, "b": 3.771, "c": 7.18}, "sites": [["Hf", "4c", 0.0166, 0.25, 0.1856], ["Ni", "4c", 0.1399, 0.25, 0.5616], ["Si", "4c", 0.2725, 0.25, 0.8859]], "relaxed_in": "r²SCAN", "starting_structure": "a calculated one from the Materials Project"}, "values": {"barrier_eV": null}, "ground_state": {"method": "r²SCAN", "program": "dft", "energy_above_hull_meV_per_atom": 0, "magnetic_order": "none"}, "notes_on_the_results": {"notes": ["No barrier is given, since in the learned potential PET-MAD the extra Hf takes a site of Ni and pushes that atom out, which would then move on in its place.", "The interstitial can rest in several forms. The lowest turned up only along one of the paths, and is at (0.15, 0.25, 0.58), with 4 Si at 2.51 to 2.56 Å, 3 Ni at 2.79 to 2.90 Å and 6 Hf at 2.92 to 3.00 Å (1 atom of Ni has moved 2.8 Å). Form A, which is 1.11 eV higher, is at (0.15, 0.25, 0.56), with 1 Ni at 2.32 Å and 3 Si at 2.52 to 2.57 Å (3 atoms of Ni and Si have moved up to 2.3 Å). Form B, which is 0.46 eV higher, is at (0.00, 0.00, 0.50), with 2 Si at 2.40 Å, 2 Ni at 2.42 Å and 2 Hf at 2.70 Å (2 atoms of Ni have moved up to 1.2 Å). Form C, which is 2.31 eV higher, is at (0.16, 0.75, 0.15), with 1 Ni at 2.23 Å, 4 Si at 2.42 to 2.75 Å and 3 Hf at 2.53 to 2.79 Å. Form D, which is 2.51 eV higher, is at (0.46, 0.25, 0.02), with 3 Ni at 2.28 to 2.39 Å, 3 Si at 2.34 to 2.68 Å and 1 Hf at 2.51 Å. Form E is 3.07 eV higher.", "Energies are counted from the interstitial's lowest form. The interstitial's lowest hops are one from form B to form D, of 0.96 Å, with its saddle at 2.51 eV in the smaller cell; one from form C to form D, in which 2 atoms move together, by 2.15 and 2.11 Å, at 2.99 eV; one from form A to form D, of 1.38 Å, at 2.99 eV; one from form B to form A, of 1.39 Å, at 2.99 eV; one from form C to form D, of 2.81 Å, at 3.28 eV. A saddle that is given only for the smaller cell couldn't be followed into the larger. Of 26 candidate hops, 17 were followed to a saddle. The search dropped 2 of the 26 beforehand, for lying over about 5 eV halfway or for sliding to another resting place.", "As the potential relaxes them, without DFT, the hops that it followed to a saddle cross the crystal along b at 2.51 eV, which fails a check and may be far off. That figure doesn't count as a value. Every barrier, place, length and energy here, but the perfect crystal's, comes from structures that the learned potential relaxed and DFT didn't.", "The remaining notes are on the crystal's structure and ground state.", "Learned potentials relaxed some other structures of this formula and put them higher, and DFT didn't calculate them, so one may still be lower."]}, "run_times": {"this_property": ["The learned potential PET-MAD, relaxations and nudged elastic bands for an interstitial's hops, then single points of the smaller cell in PET-OMat (49 atoms, at least 17 paths, minima and saddles relaxed again with 289 atoms): 4.4 h on 16 vCPUs (AMD EPYC)."]}}